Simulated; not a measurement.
{"formula": "Li2AcAlO4", "space_group": "I-42m", "property": "band gap", "method": {"name": "HSE06, without phonons or spin–orbit coupling, but for the values that name the coupling", "program": "dft", "known_error": "In our tests on crystals other than halides to which it gave 4 to 6 eV, HSE06 missed 14 measured band gaps by 0.4 eV on average, nearly always too narrow, and 28 edges of absorption by as much, either way."}, "notes": ["The change that spin–orbit coupling makes to the gap is from HSE06 made self-consistent with it.", "Coordinates of k are in the reciprocal axes of the conventional cell."], "values": {"band_gap_eV": 5.88, "gap_type": "indirect", "valence_top_at": "zone-boundary point k = (0.5, 0.5, 0)", "conduction_bottom_at": "Γ", "least_direct_gap_eV": 5.94, "least_direct_gap_at": "Γ", "band_gap_with_spin_orbit_eV": 5.63, "gap_type_with_spin_orbit": "direct, or nearly so", "least_direct_gap_with_spin_orbit_eV": 5.63}, "structure": {"cell": {"a": 5.287, "c": 6.823}, "sites": [["Li", "4d", 0, 0.5, 0.25], ["Al", "2a", 0, 0, 0], ["Ac", "2b", 0, 0, 0.5], ["O", "8i", 0.1932, 0.1932, 0.1514]], "relaxed_in": "r²SCAN", "starting_structure": "a calculated one from the Alexandria database"}, "ground_state": {"method": "r²SCAN", "program": "dft", "energy_above_hull_meV_per_atom": 26, "band_gap_eV": 4.97, "band_gap_with_spin_orbit_eV": 4.76, "magnetic_order": "none"}, "run_times": {"this_property": ["HSE06 single point with band energies, 2 runs (8 atoms, 75 k-points): 4 s (bands at 1 k-point) and 17 s (bands at 3 k-points) on 16 vCPUs.", "HSE06+SOC single point with band energies (8 atoms, 75 k-points, bands at 1 k-point): 42 min on 16 vCPUs (Intel Xeon).", "Together these used 11 vCPU-hours."]}}